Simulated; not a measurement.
{"formula": "PdBr2", "space_group": "C2/c", "property": "Seebeck coefficient against doping and temperature", "of": {"carriers": "holes"}, "method": {"name": "Boltzmann equation at a constant relaxation time, on HSE06's bands with spin–orbit coupling, as our own script fitted them to its levels and r²SCAN's", "program": "The DFT code and BoltzTraP2 26.3.1", "known_error": "In our tests on 16 doped crystals with gaps under 1 eV in r²SCAN, it missed 66 measured coefficients by 20 μV/K in the median, and nine in ten by under 70."}, "notes": ["BoltzTraP2 interpolated the bands from 515 k-points that symmetry leaves distinct, and misses further points near the edges by about 1 meV.", "Each mass is that of one parabolic band with as many holes and the same conductivity or Seebeck coefficient.", "The values without an axis are for grains of all orientations side by side. In so low a symmetry the axes are the conductivity's principal ones, which are found anew at each doping and temperature.", "While one sign of carrier conducts, the coefficient depends on how the relaxation time changes with energy, and not on its length. The second set of values has scattering in proportion to the density of states, which in doped crystals missed measurements by more, nearly always falling short, and sometimes had the wrong sign.", "Doping only moves the Fermi level in the static crystal's bands, which is crude at 10²¹ per cm³. Phonon drag and polarons are left out, and whether the crystal can be so doped or so heated isn't calculated.", "The remaining notes are on the crystal's structure and ground state.", "A real form can lie above another if it is made at high pressure or temperature. DFT can also misrank two forms, as r²SCAN puts rutile above anatase, and hcp Co above bcc."], "caution": "Some of these results are doubtful; see the notes after them.", "structure": {"cell": {"a": 12.847, "b": 3.917, "c": 6.519, "beta": 101.44}, "sites": [["Pd", "4a", 0, 0, 0], ["Br", "8f", 0.1327, 0.1881, 0.3019]], "relaxed_in": "r²SCAN+rVV10", "starting_structure": "a calculated one from the Materials Project"}, "values": {"net_doping_per_cm3": [1e+18, 1e+19, 1e+20, 1e+21], "seebeck_coefficient_microvolt_per_K": {"300 K": [561, 363, 175, 55], "600 K": [658, 460, 267, 117], "900 K": [732, 534, 339, 167]}, "seebeck_coefficient_with_scattering_by_density_of_states_microvolt_per_K": {"300 K": [512, 315, 133, -10], "600 K": [593, 395, 200, 25], "900 K": [652, 454, 257, 72]}, "seebeck_coefficient_by_axis_microvolt_per_K": {"best conducting": {"300 K": [557, 359, 171, 53], "600 K": [653, 455, 262, 111], "900 K": [724, 526, 331, 157]}, "second": {"300 K": [559, 362, 171, 81], "600 K": [637, 439, 250, 157], "900 K": [776, 578, 382, 206]}, "third": {"300 K": [576, 379, 192, 23], "600 K": [695, 497, 298, 73], "900 K": [697, 499, 303, 125]}}, "conductivity_over_relaxation_time_1e18_per_ohm_m_s": {"300 K": [0.018, 0.18, 1.8, 13], "600 K": [0.015, 0.15, 1.4, 10], "900 K": [0.01, 0.1, 1.0, 8.0]}, "conductivity_over_relaxation_time_by_axis_1e18_per_ohm_m_s": {"best conducting": {"300 K": [0.03, 0.3, 2.9, 20], "600 K": [0.024, 0.24, 2.3, 16], "900 K": [0.016, 0.16, 1.6, 12]}, "second": {"300 K": [0.014, 0.14, 1.4, 10], "600 K": [0.011, 0.11, 1.0, 9.1], "900 K": [0.0083, 0.083, 0.82, 7.5]}, "third": {"300 K": [0.0095, 0.096, 0.98, 7.6], "600 K": [0.0096, 0.096, 0.96, 5.9], "900 K": [0.0064, 0.064, 0.61, 4.2]}}, "undoped_seebeck_coefficient_microvolt_per_K": {"900 K": -590}, "undoped_seebeck_coefficient_with_scattering_by_density_of_states_microvolt_per_K": {"900 K": -652}, "undoped_seebeck_coefficient_by_axis_microvolt_per_K": {"best conducting": {"900 K": -907}, "second": {"900 K": -763}, "third": {"900 K": 560}}, "undoped_conductivity_over_relaxation_time_1e18_per_ohm_m_s": {"900 K": 0.0001}, "undoped_conductivity_over_relaxation_time_by_axis_1e18_per_ohm_m_s": {"best conducting": {"900 K": 0.00016}, "second": {"900 K": 9.5e-05}, "third": {"900 K": 5.8e-05}}, "undoped_carriers_of_each_sign_per_cm3": {"900 K": 2500000000000000.0}, "fermi_level_below_the_valence_band_top_eV": {"300 K": [-0.1, -0.04, 0.03, 0.18], "600 K": [-0.27, -0.15, -0.02, 0.14], "900 K": [-0.48, -0.3, -0.12, 0.09]}, "conductivity_mass_in_electron_masses": {"300 K": [1.6, 1.6, 1.6, 2.2], "600 K": [1.9, 1.9, 2.0, 2.7], "900 K": [2.7, 2.7, 2.8, 3.5]}, "seebeck_mass_in_electron_masses": {"300 K": [1.7, 1.7, 1.7, 1.8], "600 K": [1.8, 1.8, 1.8, 2.2], "900 K": [2.1, 2.1, 2.2, 2.4]}, "highest_power_factor_over_relaxation_time_1e10_W_per_m_K2_s": {"300 K": 5.5, "600 K": 14, "900 K": 22}, "doping_at_that_power_factor_per_cm3": {"300 K": 1e+20, "600 K": 9e+20, "900 K": 1e+21}, "seebeck_coefficient_at_that_power_factor_microvolt_per_K": {"300 K": 150, "600 K": 121, "900 K": 167}, "gap_of_these_bands_eV": 1.84}, "ground_state": {"method": "r²SCAN+rVV10", "program": "dft", "energy_above_hull_meV_per_atom": 21, "magnetic_order": "none"}, "notes_on_the_results": {"notes": ["The bands are r²SCAN's, corrected by a fit to HSE06's own levels at 60 k-points. Near the edges the fit misses a point that is left out of it by about 6 meV, on average.", "The bands have a gap of 1.84 eV, against a gap of 0.77 eV in r²SCAN with spin–orbit coupling.", "Within 0.3 eV of their top, the valence bands have maxima at Γ (one valley), at a point near k = (0.5, 0, −0.02) (2 valleys, 0.24 eV lower) and at the zone-boundary point k = (0.5, 0.5, 0) (one valley, 0.26 eV lower). Here k is in the reciprocal axes of the conventional cell. Valleys with a barrier of under 15 meV between them count as one.", "The undoped values hang on the gap, and the coefficient above all on the assumption that electrons and holes have the same relaxation time. At 900 K they hold only for a perfect crystal, since a real one's defects can outnumber so few carriers. At 900 K the coefficient can be tens of μV/K off, since the sums count no state over 18 kT from the Fermi level. At 300 and 600 K the gap is too wide for the sums to give them.", "The highest power factor is sought among the dopings of 10¹⁷ to 10²¹ per cm³ that give the coefficient the carriers' own sign, and leave the Fermi level within 0.5 eV of the gap. At 900 K it is still rising at one of those limits.", "The remaining notes are on the crystal's structure and ground state.", "The crystal lies 21 meV per atom above another structure of this formula, one built by analogy with a form of PdI₂, in space group P2_1/c.", "In our tests on compounds of Rh, Ir, Pd, Pt or Au with oxygen or a halogen, so narrow a gap in r²SCAN+rVV10 was typically 45 to 65% narrower than HSE06's, which may itself be too wide."]}, "run_times": {"this_property": ["r²SCAN single point, 2 runs (6 atoms): 7 s (72 k-points) and 9 s (240 k-points) on 4 vCPUs (AMD EPYC).", "r²SCAN single point with band energies (6 atoms, 128 k-points, bands at 226 k-points): 8 s on 16 vCPUs (AMD EPYC).", "r²SCAN single point with band energies, 2 runs (6 atoms, 128 k-points): 7 s (bands at 15 k-points) and 9 s (bands at 40 k-points) on 4 vCPUs (AMD EPYC).", "r²SCAN+SOC single point with band energies, 8 runs (6 atoms, 128 k-points): from 5 s (bands at 10 k-points) to 29 s (bands at 182 k-points) on 16 vCPUs, summing to 2.2 min.", "Gaussian-process model of a hybrid's correction to the bands, 3 runs: 3 to 4 s each on 4 vCPUs (AMD EPYC), summing to 10 s.", "HSE06+SOC single point with band energies, 2 runs (6 atoms, 36 k-points, light settings): 56 s (bands at 20 k-points) and 2.0 min (bands at 27 k-points) on 16 vCPUs (Intel Xeon).", "BoltzTraP2, band interpolation and Boltzmann transport (6 atoms, 8 bands, 515 irreducible k-points): 32 s on 4 vCPUs (AMD EPYC).", "BoltzTraP2, band interpolation and search for valleys (6 atoms, 8 bands, 515 irreducible k-points): 27 s on 4 vCPUs (AMD EPYC).", "Together these used 92 vCPU-minutes."]}}